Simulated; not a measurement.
{"formula": "Zn4InAs3", "space_group": "R-3m", "property": "Seebeck coefficient against doping and temperature", "of": {"carriers": "electrons"}, "method": {"name": "Boltzmann equation at a constant relaxation time, on HSE06's bands with spin–orbit coupling, as our own script fitted them to its levels and r²SCAN's", "program": "The DFT code and BoltzTraP2 26.3.1", "known_error": "In our tests on five undoped semimetals at 300 K, it had the wrong sign in two, and missed the measured coefficients by 8 to 79 μV/K, while it gave another, Fe₂VAl, a false gap of about 1 eV. In later tests with the DFT code on ScAs and WSi₂, whose bands overlap by over 1 eV, it had the right signs, and missed their small coefficients by up to 7 μV/K. Our only test on a doped crystal whose bands overlap by over 0.1 eV in r²SCAN was Cu₃SbSe₄, which is really a semiconductor, and there it missed measured coefficients by up to 370 μV/K. Our checks add no k-points between the lines that a note describes, so a value can occasionally be off by several times what they show, above all where many bands cross near an edge, as in a supercell."}, "notes": ["Each mass is that of one parabolic band with as many electrons and the same conductivity or Seebeck coefficient. Those are of the electrons alone, and count the undoped crystal's own among them.", "The values without an axis are for grains of all orientations side by side.", "While one sign of carrier conducts, the coefficient depends on how the relaxation time changes with energy, and not on its length. The second set of values has scattering in proportion to the density of states, which in doped crystals missed measurements by more, nearly always falling short, and sometimes had the wrong sign. Among undoped semimetals it had the measured sign in CoSi, NbP, NbAs, TaAs and ScAs, but on r²SCAN's bands not in Fe₂VAl.", "Doping only moves the Fermi level in the static crystal's bands, which is crude at 10²¹ per cm³. Phonon drag and polarons are left out, and whether the crystal can be so doped or so heated isn't calculated."], "caution": "Some of these results are doubtful; see the notes after them.", "values": {"net_doping_per_cm3": [1e+18, 1e+19, 1e+20, 1e+21], "seebeck_coefficient_microvolt_per_K": {"300 K": [-6, -6, -7, -12], "600 K": [-12, -12, -14, -23], "900 K": [-18, -18, -20, -33]}, "seebeck_coefficient_with_scattering_by_density_of_states_microvolt_per_K": {"300 K": [-2, -2, -3, -5], "600 K": [-4, -4, -5, -9], "900 K": [-6, -6, -7, -11]}, "seebeck_coefficient_by_axis_microvolt_per_K": {"a": {"300 K": [-8, -8, -9, -15], "600 K": [-17, -17, -19, -29], "900 K": [-25, -25, -28, -43]}, "c": {"300 K": [-4, -4, -5, -9], "600 K": [-8, -8, -9, -17], "900 K": [-11, -11, -13, -22]}}, "conductivity_over_relaxation_time_1e18_per_ohm_m_s": {"300 K": [98, 98, 100, 130], "600 K": [100, 100, 100, 130], "900 K": [100, 100, 100, 140]}, "conductivity_over_relaxation_time_by_axis_1e18_per_ohm_m_s": {"a": {"300 K": [69, 69, 71, 100], "600 K": [70, 70, 72, 100], "900 K": [73, 73, 75, 100]}, "c": {"300 K": [160, 160, 160, 200], "600 K": [160, 160, 160, 200], "900 K": [160, 160, 170, 200]}}, "undoped_seebeck_coefficient_microvolt_per_K": {"300 K": -6, "600 K": -12, "900 K": -18}, "undoped_seebeck_coefficient_with_scattering_by_density_of_states_microvolt_per_K": {"300 K": -2, "600 K": -4, "900 K": -5}, "undoped_seebeck_coefficient_by_axis_microvolt_per_K": {"a": {"300 K": -8, "600 K": -17, "900 K": -25}, "c": {"300 K": -4, "600 K": -8, "900 K": -11}}, "undoped_conductivity_over_relaxation_time_1e18_per_ohm_m_s": {"300 K": 98, "600 K": 100, "900 K": 100}, "undoped_conductivity_over_relaxation_time_by_axis_1e18_per_ohm_m_s": {"a": {"300 K": 69, "600 K": 70, "900 K": 72}, "c": {"300 K": 160, "600 K": 160, "900 K": 160}}, "undoped_carriers_of_each_sign_per_cm3": {"300 K": 4.9e+20, "600 K": 5.1e+20, "900 K": 5.3e+20}, "fermi_level_above_the_conduction_band_bottom_eV": {"300 K": [0.42, 0.43, 0.45, 0.65], "600 K": [0.42, 0.43, 0.45, 0.65], "900 K": [0.42, 0.42, 0.44, 0.64]}, "conductivity_mass_in_electron_masses": {"300 K": [0.25, 0.25, 0.25, 0.29], "600 K": [0.25, 0.25, 0.26, 0.29], "900 K": [0.26, 0.26, 0.26, 0.3]}, "seebeck_mass_in_electron_masses": {"300 K": [0.59, 0.59, 0.6, 0.69], "600 K": [0.6, 0.6, 0.61, 0.7], "900 K": [0.62, 0.62, 0.63, 0.71]}, "highest_power_factor_over_relaxation_time_1e10_W_per_m_K2_s": {"300 K": 1.9, "600 K": 7.1, "900 K": 15}, "doping_at_that_power_factor_per_cm3": {"300 K": 1e+21, "600 K": 1e+21, "900 K": 1e+21}, "seebeck_coefficient_at_that_power_factor_microvolt_per_K": {"300 K": -12, "600 K": -23, "900 K": -33}, "overlap_of_these_bands_eV": 0.94}, "structure": {"cell": {"a": 4.139, "c": 34.349}, "sites": [["Zn", "6c", 0, 0, 0.1976], ["Zn", "6c", 0, 0, 0.4141], ["In", "3a", 0, 0, 0], ["As", "3b", 0, 0, 0.5], ["As", "6c", 0, 0, 0.2694]], "relaxed_in": "r²SCAN", "starting_structure": "a calculated one from the Open Quantum Materials Database"}, "ground_state": {"method": "r²SCAN", "program": "dft", "energy_above_hull_meV_per_atom": 93, "magnetic_order": "none"}, "notes_on_the_results": {"notes": ["The bands are r²SCAN's, corrected by a fit to HSE06's own levels at 37 k-points. Near the edges the fit misses a point that is left out of it by about 5 meV, on average.", "The bands have an overlap of 0.94 eV, against an overlap of 1.01 eV in r²SCAN with spin–orbit coupling. A narrow gap or an overlap can change much with the method, and these results with it. HSE06 was made self-consistent on a thin k-mesh, which can widen a narrow gap by about 0.05 eV.", "Within 0.3 eV of their bottom, the conduction bands have minima at the zone-boundary point k = (0.5, 0, 0.5) (3 valleys). Here k is in the reciprocal axes of the conventional cell. Valleys with a barrier of under 15 meV between them count as one. Where two bands cross, the interpolation can make the crossing look like a valley.", "The sums count the calculated bands' states within 1.2 eV of the band edges, with BoltzTraP2's limit on the Fermi function's argument (fd._FD_XMAX) set to 60. For the second set, our script finds the mean squared velocity at each energy in bins of 0.005 meV, on up to eight randomly shifted k-meshes.", "BoltzTraP2 interpolated the bands from 3,666 k-points that symmetry leaves distinct, and misses further points in and around the overlap by about 1 meV. The crystal's lattice planes lie up to 11.4 Å apart, so each k-point near a band edge was put on a line of 16 across the zone, at right angles to those planes. As a check, the sums were repeated with lines of half as many, and with a Fourier series that is smoother from one line to the next, and on a coarser mesh of the interpolated bands, each time with other random shifts. That changes the given tables of Seebeck coefficients and conductivities by 1% or less, with a coefficient's size taken as at least 86 μV/K and at most 500.", "If the real crystal has a gap, even HSE06 may leave it too narrow or closed, since the structure was relaxed without one, which can move the bonds that set it.", "The undoped crystal's own electrons and holes change the coefficient by 10 μV/K or more up to 10²⁰ per cm³ at 300 K, up to 10²¹ at 600 K and up to 10²¹ at 900 K, and the second set's often at heavier doping and lower temperature too. Those values hang on the overlap, and on giving electrons and holes the same relaxation time.", "The undoped values hang on the overlap, and the coefficient above all on the assumption that electrons and holes have the same relaxation time.", "The highest power factor is sought among the dopings of 10¹⁷ to 10²¹ per cm³ that give the coefficient the carriers' own sign, and leave the Fermi level within 0.5 eV of the overlap. At 300, 600 and 900 K it is still rising at one of those limits. At 300, 600 and 900 K its coefficient is under 100 μV/K in size, so the carriers' own conduction of heat would leave a poor thermoelectric."]}, "run_times": {"this_property": ["r²SCAN+SOC single point with band energies, 11 runs (8 atoms, 392 k-points): from 15 s (bands at 5 k-points) to 54 s (bands at 119 k-points) on 16 vCPUs (Intel Xeon), summing to 6.1 min.", "Gaussian-process model of a hybrid's correction to the bands, 3 runs: 2 s each on 4 vCPUs (AMD EPYC), summing to 6 s.", "HSE06+SOC single point with band energies, 2 runs (8 atoms, 25 k-points, light settings): 2.5 min (bands at 14 k-points) and 2.8 min (bands at 18 k-points) on 16 vCPUs (Intel Xeon).", "r²SCAN+SOC single point with band energies, 22 runs (8 atoms, 392 k-points): from 23 s (bands at 133 k-points) to 1.8 min (bands at 132 k-points) on 16 vCPUs (Intel Xeon), summing to 16 min.", "BoltzTraP2, band interpolation and Boltzmann transport, 3 runs (8 atoms, 9 bands): from 2.8 min (2,618 irreducible k-points) to 5.2 min (3,666 irreducible k-points) on 16 vCPUs (AMD EPYC), summing to 12 min.", "BoltzTraP2, band interpolation and Boltzmann transport (8 atoms, 9 bands, 3,666 irreducible k-points): 2.4 min on 4 vCPUs (AMD EPYC).", "BoltzTraP2, band interpolation and search for valleys (8 atoms, 9 bands, 762 irreducible k-points): 31 s on 4 vCPUs (AMD EPYC).", "Together these used 11 vCPU-hours."]}}